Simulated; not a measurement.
{"formula": "BaIn2O4", "space_group": "P2_1/c", "property": "relaxed structure and ground state", "method": {"name": "r²SCAN", "program": "ABINIT 10.8.3", "in_general": "The crystal is relaxed with density functional theory in ABINIT, a plane-wave PAW code, using r²SCAN, a meta-GGA functional, with spin. DFT starts from a learned potential's guess (PET-MAD or PET-OMat) where that lies near the starting structure, and from the starting structure too where the guess goes far. A few collinear magnetic orders are tried wherever a moment survives, and the relaxation keeps the starting symmetry unless such an order lowers it. All this is at 0 K, for perfectly ordered crystals, without zero-point energy, spin–orbit coupling, a Hubbard U or long-range dispersion forces. ABINIT's PAW files are the JTH set, which was made with PBE.", "caveats": ["With this program's PAW files, the formation energies of some oxides, nitrides and fluorides lay 0.04 to 0.07 eV per atom from another program's in tests."]}, "structure": {"cell": {"a": 10.434, "b": 5.856, "c": 14.518, "beta": 110.16}, "sites": [["Ba", "4e", 0.0796, 0.2427, 0.4379], ["Ba", "4e", 0.2475, 0.743, 0.3094], ["In", "4e", 0.0817, 0.2424, 0.1862], ["In", "4e", 0.2735, 0.7503, 0.5709], ["In", "4e", 0.378, 0.2458, 0.6935], ["In", "4e", 0.4443, 0.2466, 0.4471], ["O", "4e", 0.0081, 0.013, 0.2653], ["O", "4e", 0.0923, 0.6983, 0.4465], ["O", "4e", 0.1877, 0.0404, 0.6163], ["O", "4e", 0.2152, 0.5053, 0.6533], ["O", "4e", 0.2838, 0.2073, 0.8173], ["O", "4e", 0.3677, 0.5745, 0.982], ["O", "4e", 0.4199, 0.0516, 0.0654], ["O", "4e", 0.4599, 0.5954, 0.1932]], "relaxed_in": "r²SCAN", "starting_structure": "a calculated one from the Materials Project", "before_relaxation": {"space_group": "P2_1/c", "cell": {"a": 10.577, "b": 5.93, "c": 14.674, "beta": 109.97}, "sites": [["Ba", "4e", 0.0797, 0.2437, 0.4388], ["Ba", "4e", 0.2447, 0.7424, 0.3093], ["In", "4e", 0.0822, 0.2426, 0.1863], ["In", "4e", 0.2733, 0.7492, 0.5704], ["In", "4e", 0.3788, 0.2457, 0.6939], ["In", "4e", 0.4443, 0.2461, 0.4468], ["O", "4e", 0.0093, 0.0172, 0.2682], ["O", "4e", 0.0907, 0.6934, 0.4469], ["O", "4e", 0.1883, 0.0432, 0.6146], ["O", "4e", 0.2167, 0.5073, 0.6556], ["O", "4e", 0.2835, 0.2016, 0.8177], ["O", "4e", 0.3674, 0.5788, 0.9798], ["O", "4e", 0.4186, 0.0523, 0.0652], ["O", "4e", 0.4602, 0.5962, 0.1917]]}}, "values": {"volume_Å3_per_atom": 14.87, "density_g_per_cm3": 6.88, "formation_energy_eV_per_atom": -2.127, "band_gap_eV": 1.76, "least_direct_gap_eV": 1.76, "magnetic_order": "none"}, "notes_on_the_results": {"notes": ["Relaxed BaIn₂O₄: space group P2_1/c, 56 atoms in the primitive cell, 14.87 Å³ per atom, 6.88 g/cm³", "Neighbours: Ba1 has 11 O at 2.67 to 3.40 Å [1 more O at 3.60 Å]. Ba2 has 10 O at 2.61 to 3.50 Å and 4 In (1 at 3.46, 1 at 3.55 and 2 at 3.56 Å) [1 more O at 3.70 Å]. In1 has 6 O at 2.08 to 2.32 Å [InO₆ octahedron, uneven bonds, angles 78 to 97°]. In2 has 6 O at 2.09 to 2.36 Å [InO₆ octahedron, uneven bonds, angles 77 to 105°]. In3 has 6 O at 2.12 to 2.37 Å. In4 has 6 O (5 at 2.06 to 2.33 and 1 at 2.71 Å). O1 has 2 In at 2.08 Å (167° apart) and 4 Ba (3 at 2.71 to 2.85 and 1 at 3.19 Å). O2 has 2 In at 2.14 and 2.16 Å (164° apart) and 4 Ba at 2.67 to 3.19 Å. O3 has 3 In (1 at 2.13, 1 at 2.16 and 1 at 2.26 Å) and 3 Ba (1 at 2.71, 1 at 3.10 and 1 at 3.13 Å). O4 has 3 In (1 at 2.09, 1 at 2.18 and 1 at 2.20 Å) and 3 Ba (1 at 2.63, 1 at 3.25 and 1 at 3.33 Å). O5 has 3 In (1 at 2.06, 1 at 2.32 and 1 at 2.34 Å) and 3 Ba (1 at 2.66, 1 at 3.20 and 1 at 3.24 Å). O6 has 3 In (1 at 2.13, 1 at 2.14 and 1 at 2.17 Å) and 2 Ba at 2.61 and 3.40 Å. O7 has 4 In at 2.17 to 2.37 Å and 2 Ba at 3.50 and 3.60 Å. O8 has 4 In (3 at 2.12 to 2.32 and 1 at 2.71 Å) and 1 Ba at 3.33 Å. The shortest In–In distance is 3.04 Å.", "Formation energy: −2.127 eV per atom, from bcc Ba (space group Im-3m), fcc In (space group Fm-3m) and O₂ molecules.", "Magnetism: no moments survive from a start with parallel spins.", "Band gap (r²SCAN): 1.76 eV, direct, at Γ."]}, "run_times": {"this_calculation": ["The learned potential PET-MAD, first guess at the structure, which DFT may not use (56 atoms): 16 s on 4 vCPUs (Intel Xeon).", "ABINIT, r²SCAN single point, 2 runs (56 atoms): 37 min (8 k-points, spin-polarised, light settings) and 39 min (30 k-points) on 16 vCPUs (Intel Xeon).", "The learned potential PET-OMat, finite-difference Hessian to precondition DFT's relaxation (56 atoms): 21 s on 4 vCPUs (AMD EPYC).", "ABINIT, r²SCAN relaxation (56 atoms, 8 k-points, 3 steps): 98 min on 16 vCPUs (Intel Xeon).", "ABINIT, r²SCAN single point with band energies (56 atoms, 12 k-points, bands at 45 k-points): 36 min on 16 vCPUs (Intel Xeon).", "Together these used 56 vCPU-hours."]}}